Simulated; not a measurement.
{"formula": "RbPbCuS2", "space_group": "P2/c", "property": "spin–orbit splittings at the band edges", "method": {"name": "r²SCAN with spin–orbit coupling", "program": "dft", "known_error": "In our tests on 11 semiconductors with no atom heavier than tellurium, r²SCAN's split-off energies were typically 5% under the measured ones (in Carrier and Wei, arXiv:cond-mat/0403409), while its gaps are usually too narrow, and its spin splittings have had only one test against measurement (Sakano et al., arXiv:1205.3005)."}, "notes": ["The bands, and so the gap, were made self-consistent with spin–orbit coupling, with no atom moved.", "The crystal has an inversion, which with time reversal keeps every level twofold, so no band's spins are split.", "Coordinates of k are in the reciprocal axes of the conventional cell.", "The remaining notes are on the crystal's structure and ground state.", "r²SCAN+rVV10 puts Cu's and Ag's filled d levels too high, so such a compound's gap is typically 0.6 to 1.1 eV too narrow, and can close.", "With spin–orbit coupling a gap in r²SCAN+rVV10 is usually too narrow, so it needn't be nearer the real one than the gap without."], "values": {"r²SCAN_gap_without_the_coupling_eV": 1.19, "r²SCAN_gap_with_the_coupling_eV": 0.93, "valence_top_at": "zone-boundary point k = (0.5, 0, 0)", "conduction_bottom_at": "zone-boundary point k = (0.5, 0, 0)", "valence_spin_splitting_meV": 0, "valence_spin_splitting_coefficient_α_eV_Å": 0, "conduction_spin_splitting_meV": 0, "conduction_spin_splitting_coefficient_α_eV_Å": 0}, "structure": {"cell": {"a": 7.705, "b": 4.918, "c": 8.028, "beta": 110.28}, "sites": [["Rb", "2e", 0, 0.2588, 0.25], ["Pb", "2f", 0.5, 0.9102, 0.25], ["Cu", "2b", 0.5, 0.5, 0], ["S", "4g", 0.2713, 0.2507, 0.9975]], "relaxed_in": "r²SCAN+rVV10", "starting_structure": "a calculated one from the Alexandria database"}, "ground_state": {"method": "r²SCAN+rVV10", "program": "dft", "energy_above_hull_meV_per_atom": 54, "magnetic_order": "none"}, "notes_on_the_results": {"notes": ["Without the coupling, the conduction edge at the zone-boundary point k = (0.5, 0, 0) has three levels within 1.30 eV. With it, the second pair of levels there lies 1.05 eV higher than the first, and the third 1.71 eV higher. The closest fit to one threefold level has a split-off energy of 939 meV. That doesn't count as a value, since levels so far apart may be unrelated, and fit by chance.", "Without the coupling, the valence edge isn't a threefold level that lies clear of the other bands, so it gets no split-off energy."]}, "run_times": {"this_property": ["r²SCAN single point, 2 runs (10 atoms): 12 s (36 k-points) and 19 s (144 k-points) on 4 vCPUs (Intel Xeon).", "r²SCAN single point with band energies (10 atoms, 36 k-points, bands at 98 k-points): 10 s on 16 vCPUs (Intel Xeon).", "r²SCAN single point with band energies, 2 runs (10 atoms, 36 k-points): 14 s (bands at 34 k-points) and 16 s (bands at 22 k-points) on 4 vCPUs (Intel Xeon).", "r²SCAN+SOC single point with band energies (10 atoms, 36 k-points, with a search for the band edges over many further k-points): 14 s on 16 vCPUs (Intel Xeon).", "Together these used 10 vCPU-minutes."]}}